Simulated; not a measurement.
{"material": "amorphous Al₅₅La₃₁Si₁₄ oxynitride with 16% N", "family": "silicate glasses and oxynitrides", "design": {"base": "Al", "second": "La", "second_percent": 31, "third": "Si", "third_percent": 14, "fourth": null, "fourth_percent": 0, "nitrogen": 16}, "nominal_atomic_percent": {"Al": 22.42, "La": 12.63, "N": 9.48, "O": 49.77, "Si": 5.71}, "method": "One cell of this glass, which learned potentials quenched from the melt and DFT then relaxed. One cell's values scatter about the glass's. Springs kept the hot anions from pairing. So fast a quench leaves more disorder than a real glass has, and the composition may really crystallise or unmix. VASP then calculated the cells in r²SCAN+rVV10 at one k-point, without spin. A cell counts as relaxed if no force is over 0.15 eV/Å. A learned potential proposes how the ions follow a strain or a field, and directions in which it slides are pinned. That can leave one cell's modulus a fifth too high. The moduli are Voigt's averages, an upper bound. Neighbours are counted within 1.32 times the cation's usual distance to its three nearest anions, and their means are over the cations. The mean bond length averages each kind of bond's median. The formation energy is from the elements' crystals and molecules, whose runs had their own cutoff and k-meshes, with no correction. The electrons' responses are plain r²SCAN's. The spectrum is of independent electrons on a finer mesh, with the empty bands raised by HSE06's shift. Tauc's line is fitted where α is 30,000 to 200,000 per cm, and no gap is given where it ends well below the cells' lowest transitions. The index is at 633 nm, from ε∞ in a finite field, with that spectrum's dispersion.", "check_against_measurements": {"summary": "Against measurements on dense films and bulk glasses of oxides and oxynitrides, this method's mean error, and its root-mean-square error in a change, were: density 1% low and 5% (45 cases); Young's modulus 18% low and 21% (29 cases); index 1% high and 3% (34 cases); dielectric constant κ 3% low and 37% (76 cases); Tauc gap 13% low and 23% (31 cases, and 1 with no value). Over amorphous materials of all sorts, they were 1% high and 2% for 50 bond lengths, and 1% high and 13% for 53 coordination numbers. No formation energy or thermal conductivity was compared.", "properties": {"density": {"bar": "met", "least_change_taken_as_resolved": "12%"}, "Young's modulus": {"bar": "missed, with an error in a change of 21% (23% among films), against a bar of 11% and 64% for predicting no change", "least_change_taken_as_resolved": "26%"}, "refractive index": {"bar": "missed, with an error in a change of 4.1% among films, against a bar of 3.5% and 19% for predicting no change", "least_change_taken_as_resolved": "7%"}, "dielectric constant κ": {"bar": "missed, with an error in a change of 37% (45% among films), against a bar of 15% and 90% for predicting no change", "least_change_taken_as_resolved": "57%"}, "Tauc gap": {"bar": "missed, with an error in a change of 23%, against a bar of 9% and 39% for predicting no change", "least_change_taken_as_resolved": "26%"}, "mean bond length": {"bar": "missed, with an error in a change of 2.7% among films, against a bar of 2% and 22% for predicting no change", "least_change_taken_as_resolved": "4%"}, "mean coordination number": {"bar": "missed, with an error in a change of 13% (15% among films), against a bar of 10% and 69% for predicting no change", "least_change_taken_as_resolved": "17%"}}}, "atoms_in_the_cell": {"Al": 23, "La": 13, "N": 10, "O": 51, "Si": 6}, "density_g_per_cm3": 4.287, "youngs_modulus_gpa": 106.71, "mean_coordination": 5.048, "mean_bond_length_angstrom": 2.105, "formation_energy_ev_per_atom": -3.018, "bulk_modulus_gpa": 84.84, "shear_modulus_gpa": 41.348, "failures": [], "structure_from_the_learned_potential": {"cubic_cell_side_angstrom": 11.137, "positions_angstrom": {"Al": [[7.674, 8.054, 1.5], [8.294, 3.697, 7.418], [8.383, 0.514, 7.15], [3.702, 10.169, 2.632], [9.519, 8.372, 6.576], [2.154, 7.769, 1.259], [0.935, 5.924, 5.58], [5.487, 10.407, 7.448], [10.843, 7.781, 10.902], [3.314, 7.009, 7.329], [6.442, 7.25, 7.827], [9.705, 1.643, 2.302], [9.159, 2.539, 5.053], [6.637, 2.343, 8.544], [7.44, 7.326, 4.702], [5.445, 3.215, 10.779], [5.946, 9.809, 4.435], [3.32, 4.873, 1.072], [10.73, 10.857, 5.819], [8.757, 9.843, 3.891], [3.896, 2.086, 2.135], [9.022, 5.822, 6.27], [9.369, 1.682, 9.727]], "La": [[6.81, 0.549, 1.153], [0.098, 4.855, 8.427], [2.615, 10.368, 6.009], [7.966, 9.39, 9.862], [5.355, 2.01, 5.471], [1.268, 2.341, 10.682], [4.014, 6.695, 4.181], [10.12, 6.471, 2.952], [1.349, 2.964, 4.003], [8.58, 5.138, 10.684], [0.709, 10.511, 2.45], [3.641, 9.297, 9.906], [7.051, 4.119, 3.005]], "N": [[7.894, 7.415, 6.567], [5.062, 4.778, 0.396], [5.015, 6.376, 7.114], [9.265, 10.055, 7.705], [8.509, 2.066, 8.172], [3.909, 3.815, 6.447], [10.623, 6.756, 6.366], [8.286, 8.204, 3.227], [6.48, 3.705, 7.213], [4.122, 7.027, 10.363]], "O": [[2.704, 3.393, 1.849], [2.975, 6.382, 1.968], [5.829, 8.043, 4.467], [6.595, 0.648, 7.486], [2.857, 0.68, 10.277], [2.429, 6.831, 5.799], [4.974, 10.46, 5.761], [10.224, 3.193, 10.201], [8.853, 5.207, 8.102], [10.651, 6.164, 10.213], [2.24, 6.155, 8.47], [7.07, 3.097, 10.177], [4.901, 1.961, 0.724], [3.199, 8.714, 7.71], [8.834, 5.139, 1.798], [0.599, 10.421, 7.29], [9.545, 1.009, 5.862], [10.011, 9.379, 5.124], [5.643, 5.055, 4.889], [2.337, 1.848, 5.952], [0.42, 8.099, 1.552], [10.229, 2.633, 3.691], [2.98, 9.191, 3.901], [7.491, 2.531, 4.642], [9.082, 7.807, 0.369], [1.688, 7.566, 10.652], [8.429, 0.411, 10.54], [1.235, 4.24, 6.251], [1.854, 3.036, 8.42], [4.868, 2.366, 9.234], [9.462, 11.034, 2.779], [10.806, 9.185, 9.742], [2.931, 0.652, 2.556], [9.429, 3.942, 6.08], [6.992, 9.465, 0.757], [6.665, 6.569, 9.607], [6.459, 6.836, 1.048], [0.787, 0.095, 4.593], [8.194, 2.298, 1.796], [5.388, 11.028, 10.156], [10.86, 0.678, 9.373], [0.148, 1.444, 1.507], [0.844, 5.348, 3.916], [4.977, 2.642, 3.351], [7.479, 10.483, 4.887], [5.374, 10.493, 2.927], [2.245, 4.93, 10.781], [8.334, 5.771, 4.533], [4.029, 0.131, 8.052], [2.983, 9.324, 1.234], [6.059, 8.971, 8.26]], "Si": [[5.286, 4.785, 6.537], [10.727, 10.374, 8.616], [4.257, 0.881, 9.513], [2.623, 6.328, 10.027], [5.569, 6.325, 10.892], [2.438, 3.206, 6.903]]}}, "structure_relaxed_by_dft": {"cubic_cell_side_angstrom": 11.121, "positions_angstrom": {"Al": [[7.677, 8.044, 1.505], [8.274, 3.695, 7.406], [8.369, 0.507, 7.13], [3.697, 10.16, 2.624], [9.523, 8.357, 6.567], [2.148, 7.762, 1.268], [0.936, 5.897, 5.56], [5.475, 10.393, 7.436], [10.834, 7.764, 10.889], [3.298, 6.996, 7.323], [6.429, 7.238, 7.819], [9.687, 1.641, 2.297], [9.159, 2.54, 5.06], [6.631, 2.327, 8.526], [7.426, 7.324, 4.705], [5.43, 3.219, 10.746], [5.943, 9.814, 4.43], [3.326, 4.865, 1.091], [10.732, 10.852, 5.802], [8.758, 9.832, 3.892], [3.896, 2.074, 2.126], [9.001, 5.817, 6.261], [9.363, 1.683, 9.703]], "La": [[6.793, 0.561, 1.134], [0.085, 4.843, 8.393], [2.613, 10.343, 6.0], [7.948, 9.365, 9.846], [5.339, 2.015, 5.471], [1.271, 2.354, 10.673], [3.991, 6.717, 4.175], [10.114, 6.447, 2.96], [1.344, 2.92, 3.984], [8.572, 5.122, 10.668], [0.701, 10.493, 2.425], [3.627, 9.286, 9.885], [7.039, 4.107, 3.013]], "N": [[7.89, 7.409, 6.568], [5.069, 4.774, 0.412], [4.997, 6.364, 7.121], [9.247, 10.04, 7.7], [8.504, 2.064, 8.144], [3.901, 3.805, 6.437], [10.608, 6.745, 6.327], [8.28, 8.192, 3.235], [6.461, 3.7, 7.196], [4.114, 7.008, 10.355]], "O": [[2.714, 3.39, 1.878], [2.975, 6.381, 1.972], [5.822, 8.052, 4.476], [6.586, 0.642, 7.486], [2.835, 0.687, 10.265], [2.418, 6.812, 5.795], [4.968, 10.473, 5.746], [10.213, 3.197, 10.172], [8.823, 5.208, 8.096], [10.645, 6.149, 10.19], [2.23, 6.136, 8.462], [7.057, 3.09, 10.155], [4.86, 1.96, 0.69], [3.191, 8.702, 7.691], [8.825, 5.128, 1.796], [0.599, 10.4, 7.278], [9.549, 1.011, 5.859], [10.012, 9.373, 5.122], [5.614, 5.058, 4.866], [2.343, 1.826, 5.949], [0.411, 8.085, 1.558], [10.207, 2.634, 3.683], [2.976, 9.171, 3.889], [7.487, 2.532, 4.66], [9.075, 7.785, 0.364], [1.684, 7.551, 10.647], [8.423, 0.411, 10.513], [1.235, 4.22, 6.232], [1.846, 3.043, 8.413], [4.858, 2.365, 9.206], [9.443, 11.024, 2.773], [10.792, 9.17, 9.735], [2.923, 0.659, 2.567], [9.43, 3.948, 6.083], [7.003, 9.458, 0.756], [6.667, 6.577, 9.609], [6.443, 6.84, 1.072], [0.792, 0.102, 4.57], [8.175, 2.296, 1.785], [5.374, 11.008, 10.15], [10.853, 0.681, 9.35], [0.145, 1.452, 1.501], [0.855, 5.319, 3.896], [5.01, 2.603, 3.324], [7.483, 10.464, 4.902], [5.373, 10.483, 2.914], [2.247, 4.908, 10.785], [8.306, 5.762, 4.533], [4.02, 0.125, 8.045], [2.964, 9.324, 1.229], [6.043, 8.959, 8.252]], "Si": [[5.268, 4.785, 6.528], [10.708, 10.357, 8.603], [4.244, 0.883, 9.507], [2.618, 6.309, 10.02], [5.563, 6.324, 10.892], [2.435, 3.195, 6.893]]}}, "run_times": ["melt and quench on the learned potential PET-MAD-S 1.6 (with VASP's single points, to correct its pressure), 6 runs (98 to 103 atoms): 6,099 to 7,184 s each on 4 vCPUs (AMD EPYC).", "r²SCAN+rVV10 relaxation in VASP, 6 runs (98 to 103 atoms): 336 to 1,389 s each on 16 vCPUs (AMD EPYC, Intel Xeon).", "r²SCAN response to a field in VASP, 4 runs (98 to 103 atoms): 889 to 2,263 s each on 16 vCPUs (AMD EPYC, Intel Xeon).", "r²SCAN response to a field in VASP (again, by damped steps, as the Born charges had missed their sum rule) (103 atoms): 2,690 s on 16 vCPUs (AMD EPYC).", "r²SCAN+rVV10 force constants in VASP, 4 runs (98 to 103 atoms): 784 to 1,348 s each on 16 vCPUs (AMD EPYC, Intel Xeon).", "r²SCAN+rVV10 elastic constants in VASP, 6 runs (98 to 103 atoms): 1,404 to 2,096 s each on 16 vCPUs (AMD EPYC, Intel Xeon).", "HSE06 levels in VASP, 4 runs (98 to 103 atoms): 210 to 270 s each on 16 vCPUs (AMD EPYC, Intel Xeon).", "r²SCAN optical spectrum in VASP, 4 runs (98 to 103 atoms): 673 to 904 s each on 16 vCPUs (AMD EPYC, Intel Xeon)."]}